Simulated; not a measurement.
{"formula": "ZrTi5Rh6", "space_group": "Cmmm", "property": "plasma frequency and Fermi velocity", "method": {"name": "r²SCAN", "program": "The DFT code and BoltzTraP2 26.3.1", "known_error": "In our tests on 28 metals, its plasma frequencies missed the measured ones by 13% in the median and were mostly too high, most of all in the magnets Fe and FeSn, at 1.7 and 2.6 times the measured."}, "notes": ["BoltzTraP2 interpolated the bands from 9504 irreducible k-points. The sums over the Fermi surface are at 300 K, without spin–orbit coupling. The plasma frequency is Drude's, unscreened. All electrons are taken to have one mean free path λ, which isn't calculated. Correlations that make electrons heavier are left out.", "These are the figures of the magnetic order that is given, and can change much with that order.", "The remaining notes are on the crystal's structure and ground state.", "r²SCAN can give a metal moments that are too large, or that the real one lacks, and can choose the wrong order."], "structure": {"cell": {"a": 4.216, "b": 12.6, "c": 6.913}, "sites": [["Zr", "2a", 0, 0, 0], ["Ti", "2d", 0, 0, 0.5], ["Ti", "4i", 0, 0.3225, 0], ["Ti", "4j", 0, 0.3339, 0.5], ["Rh", "4l", 0, 0.5, 0.2702], ["Rh", "8n", 0, 0.168, 0.2751]], "relaxed_in": "r²SCAN", "starting_structure": "a calculated one from the Alexandria database"}, "values": {"plasma_frequency_eV": 4.16, "rms_fermi_velocity_1e5_m_per_s": 3.5, "resistivity_times_mean_free_path_1e-16_ohm_m2": 11.9, "lowest_plasma_frequency_eV": 3.73, "highest_plasma_frequency_eV": 4.69, "resistivity_times_mean_free_path_along_best_axis_1e-16_ohm_m2": 8.24, "resistivity_times_mean_free_path_along_worst_axis_1e-16_ohm_m2": 17.0, "spin_polarisation_of_current_percent": -19}, "ground_state": {"method": "r²SCAN", "program": "dft", "energy_above_hull_meV_per_atom": 31, "magnetic_order": "ferromagnetic"}, "notes_on_the_results": {"notes": ["The plasma frequency is 4.69 eV along c, 3.99 along a and 3.73 along b, with a root mean square of 4.16.", "The resistivity times λ is 8.24 × 10⁻¹⁶ Ω m² along c, 13.7 along a and 17.0 along b, with a harmonic mean of 11.9.", "The mean plasma frequency is 2.64 eV for the majority spin and 3.21 eV for the minority spin, which add in squares. In these sums the two spins have 0.30 and 0.53 states per eV and atom, with root-mean-square velocities of 3.71 and 3.38 × 10⁵ m/s. With one relaxation time, the current's spin polarisation is 19%, in favour of the minority spin."]}, "run_times": {"this_property": ["r²SCAN single point with band energies, 41 runs (12 atoms, 480 k-points, spin-polarised): from 20 s (bands at 83 k-points) to 53 s (bands at 453 k-points) on 16 vCPUs (AMD EPYC), summing to 28 min.", "BoltzTraP2, band interpolation and Boltzmann transport, 4 runs (12 atoms): from 7 s (21 bands, 83 irreducible k-points) to 23 s (21 bands, 1,326 irreducible k-points) on 4 vCPUs (AMD EPYC), summing to 52 s.", "BoltzTraP2, band interpolation and Boltzmann transport, 2 runs (12 atoms, 21 bands): 60 s (3,496 irreducible k-points) and 6.2 min (9,504 irreducible k-points) on 32 vCPUs (AMD EPYC).", "Together these used 11 vCPU-hours."]}}